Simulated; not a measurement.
{"formula": "SiH2S", "space_group": "Pmmn", "property": "effective masses", "method": {"name": "r²SCAN+rVV10 without spin–orbit coupling or phonons, as the bare bands' conductivity masses, averaged over each edge's carriers at 300 K", "program": "The DFT code and BoltzTraP2 26.3.1", "known_error": "In our tests against HSE06 with spin–orbit coupling, r²SCAN's mean masses were 8% off for the electrons of 12 semiconductors and 13% off for the holes of nine, which were mostly too light."}, "notes": ["A carrier's mass is the harmonic mean over directions.", "The distance to the next band is the least at one k-point, among the states within 0.1 eV of the edge.", "Coordinates of k are in the reciprocal axes of the conventional cell.", "The remaining notes are on the crystal's structure and ground state.", "The gap in r²SCAN+rVV10 is typically 20 to 30% too narrow, by our tests."], "values": {"electron_mass_mₑ": 0.66, "electron_masses_by_direction_mₑ": {"along c": 0.36, "along a": 0.83, "along b": 1.7}, "electron_density_of_states_mass_mₑ": 1.2, "effective_density_of_conduction_states_at_300_K_per_cm3": 3.4e+19, "conduction_bottom_at": "near k = (0.43, 0, 0)", "distance_to_the_next_conduction_band_eV": 0.0, "hole_mass_mₑ": 2.6, "hole_masses_by_direction_mₑ": {"along b": 2.2, "along c": 2.3, "along a": 3.5}, "hole_density_of_states_mass_mₑ": 2.9, "effective_density_of_valence_states_at_300_K_per_cm3": 1.2e+20, "valence_top_at": "Γ", "distance_to_the_next_valence_band_eV": 0.2}, "structure": {"origin_choice": 2, "cell": {"a": 3.315, "b": 8.171, "c": 4.704}, "sites": [["Si", "2a", 0.25, 0.25, 0.113], ["H", "4e", 0.25, 0.1019, 0.932], ["S", "2b", 0.25, 0.75, 0.5991]], "relaxed_in": "r²SCAN+rVV10", "starting_structure": "a calculated one from the Alexandria database"}, "ground_state": {"method": "r²SCAN+rVV10", "program": "dft", "energy_above_hull_meV_per_atom": 17, "magnetic_order": "none"}, "run_times": {"this_property": ["r²SCAN+rVV10 single point with band energies, 2 runs (8 atoms, 105 k-points): 5 s (bands at 2 k-points) and 7 s (bands at 80 k-points) on 4 vCPUs (Intel Xeon).", "r²SCAN+rVV10 single point with band energies, 5 runs (8 atoms, 105 k-points): from 4 s (bands at 248 k-points) to 7 s (bands at 320 k-points) on 16 vCPUs (Intel Xeon), summing to 26 s.", "BoltzTraP2, band interpolation and Boltzmann transport (8 atoms, 4 bands, 801 irreducible k-points): 35 s on 4 vCPUs (AMD EPYC).", "Together these used 10 vCPU-minutes."]}}